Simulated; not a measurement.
{"formula": "Sr2IrCuIn4", "space_group": "Amm2", "property": "optical response and colour of a metal", "method": {"name": "r²SCAN", "program": "dft", "known_error": "In our tests on 21 metals, its reflectance near 633 nm missed the measured one by 4 percentage points in the median, but by 19 to 28 in copper, TiN and AuAl₂, and in an earlier test by 38 in VN."}, "notes": ["The spectrum is that of independent particles, without local fields or spin–orbit coupling. The free electrons' damping isn't calculated, but taken as 0.1 eV. The transitions between bands are smeared by 0.1 eV, and their lifetimes, which would smooth peaks and dips, are left out.", "A reflectance is a flat surface's at normal incidence, and the colour is that of its mirror reflection in daylight. They and ε are means over polarisations. The film is free-standing and has that mean ε, and the sunlight is AM1.5G. The sphere is far smaller than the wavelength, and a value for a range is a mean over photon energy. The dip is the lowest clear local minimum from 390 to 750 nm, and its place is only rough.", "The lowest plasmon is taken as the first energy at which ε₁ rises through zero with an ε₂ under 2, or under 5 if that zero is sharp. The strongest peak of energy loss can lie far higher. Over 8 eV ε₁ often grazes zero, so the plasmon can be many eV wide, and another zero could have counted. Its energy hasn't been tested against measurement."], "values": {"unscreened_plasma_energy_of_free_electrons_eV": 3.77, "least_unscreened_plasma_energy_over_polarisations_eV": 3.16, "polarisation_of_plasmon_and_onset": "along b", "lowest_plasmon_eV": 11.48, "interband_onset_eV": null, "reflectance_percent": {"450 nm": 50, "550 nm": 48, "633 nm": 52, "650 nm": 54}, "permittivity_at_633_nm": {"ε1": -2.6, "ε2": 14}, "dip_in_reflectance": {"wavelength_nm": 560, "reflectance_percent": 48}, "interband_ε2": {"0.5 eV": 80, "0.75 eV": 40, "1 eV": 27, "1.25 eV": 27, "1.5 eV": 20, "2 eV": 13, "3 eV": 12, "5 eV": 4.5}, "plasmonic_quality_−ε1/ε2_at_633_nm": 0.19, "colour_CIELAB": {"L*": 75, "a*": 2, "b*": -1, "C*": 2}, "sunlight_absorbed_by_an_opaque_piece_percent": 41, "daylight_through_a_10_nm_film_percent": 32, "width_of_hyperbolic_range_eV": 0.0, "absorption_of_a_small_sphere_in_water_um2_per_um3": {"400 to 700 nm": 19, "700 to 1350 nm": 6.2}, "mean_interband_ε2_from_800_to_2500_nm": 34}, "structure": {"cell": {"a": 7.803, "b": 4.443, "c": 11.204}, "sites": [["Sr", "2a", 0, 0, 0], ["Sr", "2b", 0.5, 0, 0.1142], ["Ir", "2a", 0, 0, 0.2769], ["Cu", "2b", 0.5, 0, 0.8349], ["In", "4c", 0.1969, 0, 0.7162], ["In", "4c", 0.3064, 0, 0.4017]], "relaxed_in": "r²SCAN", "starting_structure": "a calculated one from the Open Quantum Materials Database"}, "ground_state": {"method": "r²SCAN", "program": "dft", "energy_above_hull_meV_per_atom": 38, "magnetic_order": "none"}, "notes_on_the_results": {"notes": ["The free electrons' plasma energy is 3.77 eV (3.8 along a, 4.2 along b and 3.2 along c). The plasmon is given for light polarised along b, where the crystal conducts best. With the transitions between bands, the lowest plasmon lies at 11.48 eV, where that polarisation's ε₁ rises through zero and ε₂, with the free electrons' part, is 0.63.", "For light polarised along b, the ε₂ of the transitions between bands is already over 1 at 0.3 eV, the lowest energy that is looked at, so no onset is given. A clear window, in which it stays under 1 just above the plasmon, is looked for only where the plasmon lies under 5 eV.", "At 633 nm, depending on the polarisation, it reflects 49% along a, 55% along b and 52% along c, a contrast of 6 points.", "The absorption of a small sphere of it in water has no strong, clear peak between 0.5 and 5 eV, but rises to 109 μm² per μm³ by 5 eV. The sphere's plasmon needs ε₁ near −3.5 and a small ε₂.", "From 2.08 eV to 2.78 eV, ε₁ is negative for one polarisation and positive for another, and that is the widest of several such stretches. But to count as hyperbolic it has to be larger in size than ε₂ in both, and no such range is 0.05 eV wide. Within that stretch it comes nearest at 2.60 eV, where ε is 1.7 + 14i along a, −1.2 + 13i along b and −2.4 + 13i along c."]}, "run_times": {"this_property": ["r²SCAN single point with independent-particle optics (8 atoms, 320 k-points, 80-point k-mesh for the optics, 126 bands, k·p interpolation between the k-points): 2.0 min on 4 vCPUs (AMD EPYC)."]}}